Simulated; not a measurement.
{"formula": "Cs2CeUSe6", "space_group": "Fm-3m", "property": "refractive index and optical absorption", "method": {"name": "r²SCAN with spin–orbit coupling, by independent particles, with the shift that would give HSE06's gap without the coupling, and without excitons, local fields or phonons", "program": "dft"}, "notes": ["Optical spectrum by independent particles, in the DFT code with r²SCAN and spin–orbit coupling, on the structure that r²SCAN+rVV10 relaxed, without excitons, local fields or phonons. Each transition is smeared by 0.1 eV, which limits how well an onset is placed.", "The remaining notes are on the crystal's structure and ground state.", "r²SCAN leaves the 4f electron of trivalent Ce at the Fermi level, which can make an insulator a metal. A partly filled 4f shell has several states in r²SCAN, and a calculation can end in one that is up to 0.1 eV per atom above the lowest.", "The ground state's two gaps alone don't show whether spin–orbit coupling has inverted the bands.", "With spin–orbit coupling a gap in r²SCAN+rVV10 is usually too narrow, unless the bands are inverted, so it needn't be nearer the real one than the gap without."], "caution": "Some of these results are doubtful; see the notes after them.", "values": {"refractive_index_at_589_nm": null, "onset_of_direct_absorption_at_1_per_μm_eV": null}, "structure": {"cell": {"a": 10.968}, "sites": [["Cs", "8c", 0.25, 0.25, 0.25], ["Ce", "4a", 0, 0, 0], ["U", "4b", 0.5, 0.5, 0.5], ["Se", "24e", 0.2568, 0, 0]], "relaxed_in": "r²SCAN+rVV10", "starting_structure": "a calculated one from the Alexandria database"}, "ground_state": {"method": "r²SCAN+rVV10", "program": "dft", "energy_above_hull_meV_per_atom": 66, "magnetic_order": "none"}, "notes_on_the_results": {"notes": ["Since the unshifted direct gap with the coupling is so narrow, none of the figures in these notes is given as a value.", "Every transition is moved up by 0.41 eV, which without the coupling would make the least direct gap 0.80 eV, as in HSE06. The coupling narrows r²SCAN's least direct gap by 0.28 eV, to 0.11 eV, which the shift makes 0.52 eV. It narrows r²SCAN's band gap by 0.28 eV, and the same change turns the 0.80 eV in HSE06 into 0.52 eV.", "Averaged over polarisations, absorption reaches 1 per μm (10⁴ cm⁻¹) at 0.52 eV, which is at the band gap of 0.52 eV, and 10 per μm at 0.65 eV. At 589 nm (2.10 eV) it is 18 per μm.", "Up to 8 eV, the mean ε₂, smoothed by 0.1 eV, has peaks of 14 at 0.8 eV, 7.1 at 3.6 eV and 4.8 at 7.2 eV.", "With the ions held, the mean permittivity is 15.05 in the static limit, for a long-wave index of 3.88. At 589 nm the refractive index is 2.36. That photon's energy lies above the direct gap, so the index there is the real part of a complex one, and can change fast with the wavelength. The index rises by 0.2072 from 656 to 486 nm, for an Abbe number of 6.6, which doesn't count, since the crystal absorbs at or near those wavelengths.", "Sunlight (AM1.5G) offers 66.2 mA/cm² above the band gap of 0.52 eV, of which a film 500 nm thick on a mirror, with no reflection at its front, absorbs 66.0. With only the radiative loss of a perfect absorber with that gap, the film's efficiency would be 15.9%.", "Without the coupling, by the same functional and shift, absorption would reach 1 per μm at 0.80 eV, which is at its band gap of 0.80 eV; at 589 nm the absorption would be 13 per μm and the index 2.32; the film's efficiency would be 25.9%.", "With an empty 5f shell, the real absorption can begin far under HSE06's gap. UO₃'s begins about 1 eV under it (Wei et al., Chem. Sci. 16, 6744, 2025), and uranyl salts absorb from 2.5 eV (Skrodzki et al., Sci. Rep. 8, 11629, 2018), though our HSE06 gives UO₂F₂ a gap of 5.0 eV. The shift exceeds the unshifted direct gap with the coupling, so the strength of the absorption near the edge is uncertain. With the coupling the unshifted direct gap is under 0.15 eV. In this sum one k-point at so narrow a gap stands for its whole cell of the mesh, or is missed, so the absorption near the edge and the permittivity can be out several times over. r²SCAN misplaces the f levels of Ce and uranium, so the transitions from or to them are unreliable.", "The remaining notes are on the crystal's structure and ground state.", "In r²SCAN+rVV10, a gap as narrow as this crystal's is often half the real one, or less.", "Its Ce comes out tetravalent, with no moment, which is doubtful in a compound without N, O, F or Cl: in our tests Ce was trivalent in all 30 such compounds that had a gap and a measured structure, though most of their formulas ask for that. So the real crystal, if it exists, may have moments on Ce, and then a narrower gap or none, whatever the method's usual error."], "on_the_method": {"known_error": "Our tests don't cover a spectrum that fails its checks."}}, "run_times": {"this_property": ["r²SCAN single point, 2 runs (10 atoms): 15 s (3×3×3 k-mesh) and 17 s (5×5×5 k-mesh) on 4 vCPUs (Intel Xeon).", "r²SCAN single point with band energies, 3 runs (10 atoms, 4×4×4 k-mesh): from 14 s (bands at 2 k-points) to 39 s (bands at 32 k-points) on 4 vCPUs (Intel Xeon), summing to 71 s.", "HSE06 single point, 2 runs (10 atoms, 4×4×4 k-mesh): 78 s each on 16 vCPUs (Intel Xeon).", "r²SCAN+SOC single point with band energies (10 atoms, 4×4×4 k-mesh, with a search for the band edges over many further k-points): 18 s on 16 vCPUs (Intel Xeon).", "r²SCAN+SOC ground state and band symmetries (10 atoms, 4×4×4 k-mesh): 76 s on 16 vCPUs (Intel Xeon).", "r²SCAN+SOC single point with independent-particle optics (10 atoms, 5×5×5 k-mesh, 25×25×25 k-mesh for the optics, 164 empty bands): 1.7 h on 32 vCPUs (Intel Xeon).", "r²SCAN single point with independent-particle optics (10 atoms, 5×5×5 k-mesh, 25×25×25 k-mesh for the optics, 152 bands): 2.2 min on 16 vCPUs (Intel Xeon).", "r²SCAN single point with independent-particle optics (10 atoms, 5×5×5 k-mesh, 152 bands, k·p interpolation between the k-points): 74 s on 4 vCPUs (Intel Xeon).", "Together these used 57 vCPU-hours."]}}